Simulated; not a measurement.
{"formula": "U4FeGa12", "space_group": "Im-3m", "property": "magnetic ground state among collinear orders", "method": {"name": "r²SCAN", "program": "dft", "known_error": "On compounds of Ce, Yb and the actinides in our tests, it told rightly whether a magnet has a net moment or is an antiferromagnet in 29 of 41, and gave moments to 30 of 43 that have no magnetic order. Its competing phases and elements may have used any of our builds. Put on one zero, their energies agreed within 0.13 meV per atom in nine of ten, but about one magnetic run in fifty ended in another state."}, "notes": ["The moments are spins alone, and a site's is that within a sphere whose radius is about 0.4 of its atom's shortest bond.", "The values with spin–orbit coupling rest on a further run, with no atom moved and the spins started along c. All the others leave it out. A small change in an actinide's spin doesn't show that the coupling matters little.", "A partly filled 5f shell has several states in r²SCAN, and a calculation can end in one that is up to 0.1 eV per atom above the lowest, with another gap and another ranking of the magnetic orders. In our tests, r²SCAN's volumes for metals with moments on uranium ran from 4% too small to 7% too large.", "The moments on uranium are the spins alone, without the orbital moment, which opposes the spin and is usually as large or larger. The real moments on uranium, and their order, may be quite different, and in many such metals they vanish.", "The fillings of the 5f orbitals in these states weren't compared, so some of the difference between them may not be a coupling of the spins.", "Plain r²SCAN's moments in the antiferromagnetic metals that we tested were about right where the measured ones are large, but 1 to 2 μB too high where those are about 2 μB or less. Plain r²SCAN also gives moments, small or large, to many metals that have no magnetic order.", "DFT can miss strong correlation in the 5f bands of uranium, so the real states at the Fermi level may be quite different."], "caution": "Some of these results are doubtful; see the notes after them.", "structure": {"cell": {"a": 8.577}, "sites": [["U", "8c", 0.25, 0.25, 0.25], ["Fe", "2a", 0, 0, 0], ["Ga", "12d", 0.25, 0, 0.5], ["Ga", "12e", 0.2854, 0, 0]], "relaxed_in": "r²SCAN", "starting_structure": "a calculated one from the Materials Project"}, "values": {"magnetic_order": "antiferromagnetic", "kind_of_order_is_decided_in_this_method": true, "net_moment_μB_per_formula_unit": 0.0, "site_moments_μB": {"U": [2.27, -2.27], "Fe": [2.36, -2.36]}, "with_spin_orbit": {"sizes_of_spin_moments_μB": {"U": 2.12, "Fe": 2.37}}, "without_it_on_the_same_k_points": {"sizes_of_spin_moments_μB": {"U": 2.28, "Fe": 2.37}}, "list_of_orders": [{"order": "the ground state's order (spins opposed in half of the Fe–U pairs at 3.73 Å, all of the U–U pairs at 4.31 Å and half of the Fe–U pairs at 7.14 Å)", "energy_meV_per_magnetic_atom": -46}, {"order": "spins opposed in half of the Fe–U pairs at 3.73 Å, 2/3 of the U–U pairs at 4.31 Å and half of the Fe–U pairs at 7.14 Å", "energy_meV_per_magnetic_atom": -16.8}, {"order": "spins opposed in 1/4 of the Fe–U pairs at 3.73 Å, half of the U–U pairs at 4.31 Å and 1/4 of the Fe–U pairs at 7.14 Å", "energy_meV_per_magnetic_atom": -13.7}, {"order": "parallel spins", "energy_meV_per_magnetic_atom": 0}, {"order": "Fe opposed to U (spins opposed in all of the Fe–U pairs at 3.73 Å, none of the U–U pairs at 4.31 Å and all of the Fe–U pairs at 7.14 Å)", "energy_meV_per_magnetic_atom": 24}]}, "ground_state": {"method": "r²SCAN", "program": "dft", "energy_above_hull_meV_per_atom": 0}, "notes_on_the_results": {"notes": ["By their coarse meshes of k-points, the list's energies can be several meV off.", "Spins are opposed in half of the Fe–U pairs at 3.71 Å and in all of the U–U pairs at 4.29 Å. The spins form (111) layers 1.2 Å apart, two up and two down.", "This is the lowest state found from nine collinear starts. The list's distances and energies, per U or Fe atom, are from rougher runs with fewer k-points, on the structure relaxed from parallel spins. With the two compared states relaxed and with the full k-points, this state lies 48 meV per U or Fe atom below parallel spins. The list leaves out further states, from −13.6 up."]}}